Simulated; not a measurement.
{"formula": "Ba3Sr3Sb4As2", "space_group": "P-62m", "property": "infrared spectrum", "method": {"name": "r²SCAN+rVV10, from the harmonic vibrations at Γ and the Born charges, with the response to a field in r²SCAN", "program": "dft", "known_error": "In our tests of r²SCAN on 200 measured infrared and Raman lines of 41 crystals, half of the frequencies were within 1.6% and nine in ten within 7%, soft ones worst, but no intensity was compared with a measurement."}, "notes": ["By symmetry, the optical modes are 4A1′ + 5E″, seen in Raman spectra alone; 3A2″, seen in infrared spectra alone; 6E′, seen in both Raman and infrared spectra; and A1″ + 3A2′, seen in neither.", "Only a few kinds of bond are examined in naming a mode's motion, so it may also stretch others.", "The lines are at their harmonic, transverse frequencies. Stability away from Γ wasn't calculated. Intensities are areas, averaged over directions and for a mole of the formula as it's written. A relative one has the largest as 100, and is null where symmetry forbids the line. Brackets give the direction of the field that is absorbed. Only the main shares of the kinetic energy are given.", "The remaining notes are on the crystal's structure and ground state.", "With spin–orbit coupling a gap in r²SCAN+rVV10 is usually too narrow, so it needn't be nearer the real one than the gap without."], "caution": "Some of these results are doubtful; see the notes after them.", "values": {"infrared_active_lines": 9, "strongest_line_cm-1": null}, "structure": {"cell": {"a": 8.854, "c": 6.619}, "sites": [["Ba", "3f", 0.298, 0, 0], ["Sr", "3g", 0.6628, 0, 0.5], ["Sb", "4h", "1/3", "2/3", 0.2247], ["As", "2e", 0, 0, 0.3119]], "relaxed_in": "r²SCAN+rVV10", "starting_structure": "a calculated one from the Open Quantum Materials Database"}, "ground_state": {"method": "r²SCAN+rVV10", "program": "dft", "energy_above_hull_meV_per_atom": 30, "magnetic_order": "none"}, "notes_on_the_results": {"notes": ["In r²SCAN+rVV10 the gap is only 0.22 eV, under the 0.3 eV that we ask of an infrared spectrum. So the spectrum's numbers are only as calculated, and none but the number of lines counts as a value.", "The Born charges, as means over directions and each element's atoms, are 2.02 for Ba, 2.25 for Sr, −2.09 for Sb and −2.23 for As.", "Spin–orbit coupling more than halves the gap in r²SCAN+rVV10, so these values, which leave it out, may be far off.", "The remaining notes are on the crystal's structure and ground state.", "In r²SCAN+rVV10, a gap as narrow as this crystal's is often half the real one, or less."]}, "run_times": {"this_property": ["r²SCAN+rVV10 finite-difference Γ-point phonons with their ground state (12 atoms, 80 k-points): 78 s on 16 vCPUs (Intel Xeon).", "r²SCAN DFPT permittivity and Born charges with their ground state (12 atoms, 80 k-points, 112-point k-mesh for the density and further k-points of its own for the field's response): 1.9 min on 16 vCPUs (AMD EPYC).", "Together these used 50 vCPU-minutes."]}}